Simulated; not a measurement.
{"fragment": "Mo(HI)(NH)I2", "formula": "MoH2NI3", "face": "β-Mo₂N(001)", "about": "Part of a network of reactions for the thermal atomic layer deposition of Mo2N on itself. The slab was cut from the crystal at rev-vdW-DF2's lattice (a = 4.244, c = 7.987 Å), and is 10.3 Å thick, with its lowest 67% of atoms held and Mo and N outermost. In rev-vdW-DF2 it had the lowest surface energy of 12 endings with the film's own formula, of 8 low-index faces that aren't polar, each in its smallest cell. In rev-vdW-DF2's tests of this slab with Cl, CO and an adatom, a finer k-mesh than the energies' moved an energy of adsorption by up to 0.03 eV (1.3%), a wider cell (where the site was the same) by 0.01 eV (0.4%), and more held layers by 0.01 eV (0.6%), where the percentages are of those energies' mean size. In rev-vdW-DF2 3.5% of the bulk crystal's phonon modes are imaginary, down to 125i cm⁻¹, so it may distort, though this slab didn't. By that functional's static energies this ending would take up more N wherever the film is stable, so a lone fragment here binds to a face that would probably be partly covered. Vibrations are taken on a rigid slab, so by the reduced mass the stretch of a bond to one of its N, other than H's, can be a quarter or more too low. The film is taken to be this form of the crystal, though it may grow in another, or be amorphous.", "method": "Plane-wave PAW DFT. rev-vdW-DF2 made the structures and vibrations, from starts that learned potentials proposed, and r²SCAN+rVV10, optB88-vdW and RPBE are single points on those structures. optB88-vdW is close kin to rev-vdW-DF2, so their agreement shows little, and RPBE has no dispersion, so it binds large fragments too weakly. A star marks what is adsorbed. Each fragment is alone in its cell on a clean face, where a film that grows is crowded and rough. Energies are electronic, with no zero-point energy unless they say so. The slab is Mo72N36, with its lowest 72 atoms held, in a cell of 1.08 nm² by 27.5 Å, with a dipole correction. Its k-mesh is 2×2 shifted for structures and 3×3 shifted for energies, which are extrapolated from a Gaussian smearing of 0.2 eV. Each energy had a search for lower electronic states. rev-vdW-DF2's also tested for a magnet, and the other methods have spin only where it found one. Free molecules and solids were relaxed in rev-vdW-DF2 too, in cells and meshes of their own, and each method has one cutoff for them and the slab. Atoms count as bonded within 1.22 times the sum of their covalent radii plus 0.1 Å, and hollows of different stacking aren't told apart. Wavenumbers are with the slab held still, so by the reduced mass the stretch of a bond to one of its atoms is too low, by up to about half where that atom is much the lighter.", "search": "The learned potential PET-MAD relaxed 112 starts, which were made by docking it at random sites. It then tried 96 changes to the lowest. Another learned potential relaxed 144 more starts. DFT relaxed 5 of the proposed structures.", "known_errors": ["Against 9 binding energies of H, O and small molecules on Ru, Rh and Ir, derived from measurements, the mean absolute error was 0.33 eV (29% of the mean size) in rev-vdW-DF2, 0.49 (43%) in r²SCAN+rVV10, 0.33 (29%) in optB88-vdW and 0.29 (25%) in RPBE. In rev-vdW-DF2, all of them were too strong. RPBE's error is mostly that of NH₃ and two alkanes, which it binds too weakly or not at all. In rev-vdW-DF2, 7 differences between them of over 0.2 eV (0.61 on average) were 25% off, and 100% had the right sign. So rev-vdW-DF2 missed our pass mark (0.2 eV and 25%, with differences under 50% off and 85% right in sign). Trends between faces are barely tested. No measured case had a halogen, a precursor or a large ligand, or was on Mo or a compound.", "In all 26 whole reactions that were checked against tabulated enthalpies (of metal halides, carbonyls and RuO₄), all four methods put the way from the gaseous precursor to the film too far uphill, by a mean 1.6 to 1.9 eV a molecule (47% to 57% of the mean size). Their spread doesn't show this error, and how it's shared among the steps is unknown.", "A random 75 early fragments were searched again, about three times as hard and from another seed. In rev-vdW-DF2 that found a state over 0.1 eV lower (3% of a mean formation energy) in 6 of them, by at most 0.8 eV. The larger ones among them had had about 50 to 65 starts on PET-MAD, where later ones have 112."], "first_starts_that_became_something_else_on_PET-MAD": {"Mo(NH)I3* + H*": 45, "Mo(NH)I2* + H* + I*": 26, "Mo(NH)I* + H* + 2 I*": 10, "Mo(NH)I* + HI* + I*": 8, "others": 20}, "formation_energy_eV": {"reaction": "Mo(solid) + 3 HI(g) + NH3(g) → Mo(HI)(NH)I2* + 2 H2(g)", "rev-vdW-DF2": -4.65, "r²SCAN+rVV10": -5.05, "optB88-vdW": -4.87, "RPBE": -2.31, "range": "2.74 eV, 65% of their mean size (0.40 eV without RPBE)", "signs": "agree"}, "in_rev-vdW-DF2": {"bonded": "Mo to 4 Mo and 1 N; I to 3 Mo; I to 2 Mo; N to 2 Mo", "bonds_to_the_slab_Å": {"Mo1–N(s)": [2.02], "Mo1–Mo(s)": [2.62, 2.64, 3.01, 3.06], "I4–Mo(s)": [2.88, 3.08, 3.36], "I5–Mo(s)": [2.9, 3.0], "N6–Mo(s)": [2.13, 2.15]}, "own_bonds_Å": {"Mo1–I2": 2.84, "I2–H3": 1.68, "Mo1–I4": 2.96, "Mo1–N6": 2.08, "N6–H7": 1.02}, "bader_charge_e": -1.07, "bader_charges_e": {"Mo1": 0.73, "I2": 0.04, "H3": -0.09, "I4": -0.42, "I5": -0.43, "N6": -1.25, "H7": 0.35}, "work_function_eV": {"clean": 4.15, "with_it": 3.77}, "d_band_centre_of_the_bonded_atoms_when_clean_eV": -0.3, "largest_move_of_a_slab_atom_Å": 0.46, "wavenumbers_cm-1": "13 32 37 47 51 71 78 94 104 119 156 209 263 338 395 418 561 709 783 1831 3376", "poses_and_their_eV_above_it_on_the_structures_mesh": [["Mo to 4 Mo and 1 N; I to 3 Mo; I to 2 Mo; N to 2 Mo", 0.0], ["Mo to 4 Mo and 1 N; I to 3 Mo; I to 4 Mo; N to 2 Mo", 0.03], ["Mo to 4 Mo; I to 1 Mo (×3); N to 1 Mo", 0.58]], "structure_Å": "Mo1 0.00 0.00 1.51; I2 -0.10 1.83 3.68; H3 -0.35 1.20 5.21; I4 2.91 -0.07 2.08; I5 -0.36 -3.38 2.12; N6 -2.07 0.10 1.33; H7 -2.74 0.18 2.10; Mo(s) -1.99 1.47 -0.30; Mo(s) 1.09 -1.46 -0.38; N(s) -0.45 0.04 -0.46; Mo(s) -2.05 -1.42 -0.19; Mo(s) 1.08 1.69 -0.20; Mo(s) 4.03 1.54 -0.30; Mo(s) 4.01 -1.34 -0.25; Mo(s) -1.91 -4.38 -0.26; Mo(s) 0.98 -4.42 -0.24"}, "doubts": ["Some of these results are doubtful; see the notes after them."], "notes_on_the_results": {"doubts": ["It had the program's warning on its electronic state: density in vacuum.", "In DFT 2 of its 5 starts didn't stay whole, and the lowest of those became Mo(HI)(NH)I* + I*, so this minimum may be a high and short-lived one, whose energy is no guide to how strongly the face binds it."]}, "run_times": ["a search for a fragment's poses with the learned potential PET-MAD (115 atoms): 1,248 s on 16 vCPUs (AMD EPYC).", "relaxations with a learned potential, and not DFT (115 atoms): 30 s on one shared H100.", "rev-vdW-DF2 relaxation of a slab, 6 runs (108 to 115 atoms): 56 to 609 s each on 16 vCPUs (AMD EPYC, Intel Xeon).", "rev-vdW-DF2 single point on a slab, with a search for lower electronic states, 4 runs (108 to 115 atoms): 31 to 1,487 s each on 16 vCPUs (AMD EPYC, Intel Xeon).", "r²SCAN+rVV10 single point on a slab, with a search for lower electronic states, 2 runs (108 to 115 atoms): 173 to 227 s each on 16 vCPUs (AMD EPYC).", "optB88-vdW single point on a slab, with a search for lower electronic states, 2 runs (108 to 115 atoms): 95 to 102 s each on 16 vCPUs (AMD EPYC, Intel Xeon).", "RPBE single point on a slab, with a search for lower electronic states, 2 runs (108 to 115 atoms): 99 to 122 s each on 16 vCPUs (AMD EPYC, Intel Xeon).", "rev-vdW-DF2 force constants of an adsorbate by finite differences in the DFT code, 2 runs (115 atoms): 384 to 563 s each on 16 vCPUs (AMD EPYC, Intel Xeon)."]}